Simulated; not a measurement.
{"formula": "Sn2IF3", "space_group": "Cmcm", "property": "refractive index and optical absorption", "method": {"name": "r²SCAN by independent particles, moved to HSE06's gap, without excitons, local fields, phonons or spin–orbit coupling", "program": "dft", "known_error": "In our tests on 54 crystals with direct gaps over 1.2 eV, it missed the refractive index measured below the gap by 3% on average, while Abbe numbers were about a quarter too high, and absorption near the edge was often only half the measured."}, "notes": ["If p, d or f levels of I form a band edge, spin–orbit coupling mixes them, which can brighten a weak or forbidden transition, though not one that parity forbids, and can shrink the spread between polarisations.", "The onsets share the error of HSE06's gap. In our tests on 31 oxides and halides of Zn, Cd, Ga, In, Ge, Sn or Sb, HSE06's gap was nearly always narrower than the measured one, by 0.55 eV on average.", "The remaining notes are on the crystal's structure and ground state.", "The gap of a halide in r²SCAN is typically 25 to 35% too narrow, by our tests.", "With spin–orbit coupling a gap in r²SCAN is usually too narrow, so it needn't be nearer the real one than the gap without."], "caution": "Some of these results are doubtful; see the notes after them.", "structure": {"cell": {"a": 4.311, "b": 14.168, "c": 9.055}, "sites": [["Sn", "8f", 0, 0.1416, 0.0382], ["I", "4c", 0, 0.4987, 0.25], ["F", "4c", 0, 0.2077, 0.25], ["F", "8f", 0, 0.2902, 0.5399]], "relaxed_in": "r²SCAN", "starting_structure": "a calculated one from the Materials Project"}, "values": {"refractive_index_at_long_wavelengths": 2.15, "electronic_permittivity": 4.6, "refractive_index_at_589_nm": 2.27, "refractive_index_at_589_nm_by_polarisation": {"along a": 2.34, "along b": 2.15, "along c": 2.32}, "birefringence_at_long_wavelengths": 0.14, "birefringence_at_589_nm": 0.189, "abbe_number": 12, "onset_of_direct_absorption_at_1_per_μm_eV": 3.54, "onset_above_band_gap_eV": 0.29, "onset_of_direct_absorption_at_10_per_μm_eV": 3.92, "direct_absorption_at_589_nm_per_μm": 0, "efficiency_of_an_ideal_solar_cell_0.5_μm_thick_by_direct_absorption_percent": 1.0}, "ground_state": {"method": "r²SCAN", "program": "dft", "energy_above_hull_meV_per_atom": 0, "magnetic_order": "none"}, "notes_on_the_results": {"notes": ["Every transition is moved up by 0.45 eV, which makes the least direct gap 3.45 eV, as in HSE06. The band gap in HSE06 is 3.25 eV, and without phonons nothing is absorbed between the two.", "The transition across r²SCAN's least direct gap, at Γ, is forbidden or nearly so: its Kane energy 2|p|²/m is under 0.01 eV. The first transition at that point whose mean Kane energy is 1 eV or more lies 0.21 eV higher.", "Some polarisation reaches 1 per μm at 3.52 eV, and at 3.62 eV all of them do, a spread of 0.10 eV. By axis, it is first reached at 3.62 eV along a, 3.60 eV along b and 3.52 eV along c.", "Up to 10 eV, the mean ε₂, smoothed, has peaks of 9.3 at 5.5 eV and 3.0 at 8.4 eV.", "Spin–orbit coupling, which is left out, narrows the least direct gap by 0.13 eV, and may move the onsets by as much."]}, "run_times": {"this_property": ["HSE06 single point with band energies (12 atoms, 48 k-points, bands at 6 k-points): 40 s on 16 vCPUs (AMD EPYC).", "r²SCAN single point with independent-particle optics, 2 runs (12 atoms, 81 k-points): 15 s (1 k-point for the optics, 24 empty bands) and 3.8 min (52 empty bands) on 4 vCPUs (AMD EPYC).", "Together these used 27 vCPU-minutes."]}}